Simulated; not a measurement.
{"formula": "Cu3(P2O7)2", "space_group": "P-1", "property": "Bader charges", "method": {"name": "r²SCAN, with Bader's analysis of the density", "program": "our DFT code", "known_error": "In our tests on over 100 crystals, our DFT code's and VASP's mean charges of an element differed by 0.01 e in the median, and by about 0.3 e at most, in perchlorates, where our DFT code's match a calculation with all the electrons."}, "notes": ["Sites are numbered by element in the order of the structure's list, and are given only where an element's atoms differ by 0.05 e or more.", "A Bader charge is not an oxidation state: in a salt it's usually smaller, and in an alloy it also counts how the atoms share the space.", "Our own script averages the atoms' charges, and gives any maximum of the density on a bond between two like atoms of a non-metal or metalloid to those atoms.", "The remaining notes are on the crystal's structure and ground state.", "r²SCAN can choose the wrong magnetic order, or give one to a crystal that really has none."], "caution": "The crystal's structure or ground state is in some doubt; see the notes after the results.", "values": {"mean_charges_e": {"Cu": 1.51, "P": 3.87, "O": -1.43}, "charges_of_unlike_sites_e": {"Cu1": 1.42, "Cu2": 1.56, "O1": -1.4, "O2": -1.4, "O3": -1.45, "O4": -1.58, "O5": -1.39, "O6": -1.39, "O7": -1.41}, "mean_basin_volumes_Å3": {"Cu": 8.0, "P": 2.8, "O": 13.7}}, "structure": {"cell": {"a": 4.674, "b": 7.245, "c": 7.913, "alpha": 65.19, "beta": 83.33, "gamma": 69.55}, "sites": [["Cu", "1a", 0, 0, 0], ["Cu", "2i", -0.0069, 0.1781, 0.5593], ["P", "2i", 0.3683, 0.1439, 0.2001], ["P", "2i", 0.3821, 0.4558, 0.3252], ["O", "2i", 0.2284, 0.7015, 0.2564], ["O", "2i", 0.2256, 0.0343, 0.3873], ["O", "2i", 0.2243, 0.1571, 0.0347], ["O", "2i", 0.3025, 0.3882, 0.1716], ["O", "2i", 0.2732, 0.611, 0.6584], ["O", "2i", 0.2614, 0.3341, 0.5087], ["O", "2i", 0.2812, 0.9606, 0.7873]], "relaxed_in": "r²SCAN", "starting_structure": "a calculated one from the Materials Project"}, "ground_state": {"method": "r²SCAN", "program": "our DFT code", "energy_above_hull_meV_per_atom": 51, "magnetic_order": "antiferromagnetic"}, "notes_on_the_results": {"notes": ["The remaining notes are on the crystal's structure and ground state.", "The crystal's relaxation moved far from the starting structure.", "Without a U, the gap in r²SCAN of a compound with moments on an open d shell can be several times too narrow."]}, "run_times": {"this_property": ["Our DFT code, r²SCAN single point with Bader charges (42 atoms, 252 k-points, spin-polarised): 2.1 min on 16 vCPUs (AMD EPYC)."]}}